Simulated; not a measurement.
{"formula": "MnFeO(BO3)", "space_group": "Pnma", "property": "surface energy and band edges", "of": {"face": "(2 1 0)", "termination": "3 O, with O at 0.15 Å beneath it as cut"}, "method": {"name": "r²SCAN+U (U = 1.7 eV on Mn and 2.5 eV on Fe) on a slab, with HSE06 for the band edges that are marked so", "program": "dft", "known_error": "Magnets with a gap are untested, and on ten faces of other crystals ionisation energies were on average 0.8 eV too low in r²SCAN and 0.4 eV off in HSE06, and up to 1.7 and 1.1 too low. No slab in those tests had a U."}, "notes": ["The slab was started in the crystal's magnetic order, and no other was tried at the face.", "The moments are sizes, for each element's outermost atoms, however deep those lie. Each is within a sphere whose radius is about 0.4 of its atom's shortest bond, so a change in that bond at the face changes the value by that alone.", "The cut breaks 7.4 Fe–O (2.02 to 2.14 Å) and 7.4 Mn–O (2.08 to 2.26 Å) bonds per nm², for the two new faces together.", "With a U, the d or f electrons at a face may have several states, and no other was sought.", "The slab is bare and stoichiometric. A learned potential (PET-OMat) chose its cut and starting positions, from which r²SCAN+U relaxed it, with its middle held. A reconstruction may have been missed.", "The remaining notes are on the crystal's structure and ground state.", "In our tests on oxides, the gap in r²SCAN with a U missed measured ones by 0.5 eV on average, and was about as often too wide as too narrow.", "r²SCAN+U can choose the wrong magnetic order, or give one to a crystal that really has none."], "structure": {"cell": {"a": 9.55, "b": 3.158, "c": 9.454}, "sites": [["Mn", "4c", 0.0977, 0.25, 0.1823], ["Fe", "4c", 0.116, 0.25, 0.564], ["B", "4c", 0.1733, 0.25, 0.8678], ["O", "4c", 0.0047, 0.25, 0.3842], ["O", "4c", 0.0325, 0.25, 0.8729], ["O", "4c", 0.2432, 0.25, 0.7387], ["O", "4c", 0.2495, 0.25, 0.994]], "relaxed_in": "r²SCAN+U (U = 1.7 eV on Mn and 2.5 eV on Fe)", "starting_structure": "a calculated one from the Materials Project", "slab": {"atoms": 168, "thickness_A": 15.8, "surface_cell": {"a": 9.45, "b": 11.45, "gamma": 90.0}}}, "values": {"surface_energy_J_per_m2": 0.72, "ionisation_energy_eV": 5.05, "electron_affinity_eV": 4.27, "ionisation_energy_hse06_eV": 5.59, "electron_affinity_hse06_eV": 4.07, "gap_at_face_eV": 0.77, "tensile_surface_stress_averaged_over_directions_N_per_m": 1.6, "outer_atoms_move_out_from_slab_middle_A": {"O": {"least": -0.29, "greatest": -0.08}}, "moment_within_spheres_of_topmost_atoms_μB": {"O": 0.15, "Mn": 4.08, "Fe": 3.86}, "their_moment_within_spheres_in_the_crystal_μB": {"O": 0.14, "Mn": 4.13, "Fe": 3.97}}, "ground_state": {"method": "r²SCAN+U", "program": "dft", "energy_above_hull_meV_per_atom": 10, "magnetic_order": "ferrimagnetic"}, "run_times": {"this_property": ["The learned potential PET-OMat, first guess at the structure, which DFT may not use (28 atoms): 9 s on 4 vCPUs (Intel Xeon).", "The learned potential PET-OMat, screening and relaxations of candidate slabs, 6 runs: from 12 s (at most 96 atoms) to 28 min (at most 200 atoms, 9 faces) on 16 vCPUs (AMD EPYC), summing to 44 min.", "r²SCAN+U relaxation in a fixed cell, 10 runs (spin-polarised, cell with vacuum): from 3.7 min (112 atoms, 6 k-points, 5 steps) to 17 min (112 atoms, 9 k-points, 7 steps) on 16 vCPUs (Intel Xeon), summing to 95 min.", "r²SCAN+U single point, 18 runs (spin-polarised): from 23 s (28 atoms, 117 k-points) to 7.7 min (168 atoms, 9 k-points, cell with vacuum) on 16 vCPUs (Intel Xeon), summing to 63 min.", "r²SCAN+U single point with band energies, 6 runs (spin-polarised): from 13 s (28 atoms, 81 k-points, bands at 1 k-point) to 19 min (168 atoms, 9 k-points, bands at 12 k-points, cell with vacuum) on 16 vCPUs (Intel Xeon), summing to 67 min.", "r²SCAN+U single point with band energies (28 atoms, 32 k-points, bands at 1 k-point, spin-polarised): 32 s on 4 vCPUs (Intel Xeon).", "HSE06 single point with band energies (28 atoms, 32 k-points, bands at 1 k-point, spin-polarised): 71 s on 16 vCPUs (AMD EPYC).", "HSE06 single point, 5 runs (112 atoms, 4 k-points, spin-polarised, cell with vacuum): 9.7 to 24 min each on 16 vCPUs (Intel Xeon), summing to 91 min.", "Together these used 96 vCPU-hours.", "These runs were for 5 cuts of its faces together."]}}